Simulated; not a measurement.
{"formula": "Y4Ag3Zn", "space_group": "Pmm2", "property": "relaxed structure and formation energy", "method": {"name": "r²SCAN", "program": "dft", "known_error": "On alloys and other crystals with few anions or none in our tests, it missed measured formation enthalpies by 0.05 eV per atom and volumes by 1.5% on average. Its competing phases and elements may have used any of our builds. Put on one zero, their energies agreed within 0.13 meV per atom in nine of ten, but about one magnetic run in fifty ended in another state."}, "notes": ["A learned potential took the relaxation's first steps, and DFT finished it. No distortion of lower symmetry was looked for, except any that an order of spins or orbitals brings, so the crystal may be unstable against one.", "The hull is built from a list of measured and predicted phases of these elements, in the same method. Most of those were relaxed by a learned potential and then loosely by DFT, which in a few left the potential's cell as it was.", "In our tests the cohesive energies of 22 transition metals missed by 0.4 eV per atom on average, and a compound carries its elements' errors in proportion.", "The states at the Fermi level are averaged over about 0.1 eV.", "A label such as Y1 counts that element's sites, in the structure's order.", "The formation energy is relative to hcp Y (ferromagnetic in r²SCAN, unlike the real metal; the moments lower that metal by about 40 meV per Y atom), fcc Ag and hcp Zn."], "caution": "Some of these results are doubtful; see the notes after them.", "values": {"formation_energy_eV_per_atom": -0.302, "energy_above_hull_meV_per_atom": 41, "cohesive_energy_eV_per_atom": 3.62, "band_gap_eV": 0.0, "states_at_fermi_level_per_eV_per_atom": 0.91, "unenhanced_sommerfeld_coefficient_mJ_per_K2_per_mol_of_atoms": 2.14, "density_g_per_cm3": 6.34, "volume_Å3_per_atom": 24.36, "magnetic_order": "ferromagnetic", "kind_of_order_is_decided_in_this_method": false, "net_moment_μB_per_formula_unit": 0.21, "dimensions_of_bonding": 3, "is_polar": true, "nearest_neighbours_Å": {"Ag–Zn": 2.9, "Ag–Ag": 2.94, "Y–Ag": 3.05, "Y–Zn": 3.06}, "neighbours": {"Y1": "3 Ag (2 at 3.05 and 1 at 3.10 Å), 4 Zn at 3.09 Å and 8 Y (2 at 3.73, 4 at 3.82 and 2 at 3.93 Å)", "Y2": "2 Zn at 3.06 Å, 5 Ag at 3.09 Å and 8 Y (2 at 3.73, 4 at 3.84 and 2 at 3.93 Å)", "Y3": "7 Ag (6 at 3.08 and 1 at 3.14 Å) and 6 Y (2 at 3.73 and 4 at 3.84 Å)", "Y4": "1 Zn at 3.07 Å, 6 Ag (4 at 3.09 and 2 at 3.12 Å) and 6 Y (2 at 3.73 and 4 at 3.82 Å)", "Ag1 and Ag2": "2 Ag at 2.94 Å and 7 Y at 3.08 to 3.12 Å", "Ag3": "2 Zn at 2.90 Å and 7 Y (2 at 3.05, 4 at 3.09 and 1 at 3.14 Å)", "Zn": "2 Ag at 2.90 Å and 7 Y (2 at 3.06, 1 at 3.07 and 4 at 3.09 Å)"}, "shortest_distances_of_other_pairs_Å": {"Zn–Zn": 3.73}, "lowest_mixture_of_other_formulas": [{"formula": "Y3Ag2Zn", "space_group": "P4/mmm", "share_of_atoms": 0.75, "formation_energy_eV_per_atom": -0.349, "structure_is_from": "Alexandria"}, {"formula": "YAg", "space_group": "Pm-3m", "share_of_atoms": 0.25, "formation_energy_eV_per_atom": -0.323, "structure_is_from": "the Materials Project"}], "energy_above_that_mixture_meV_per_atom": 41}, "structure": {"cell": {"a": 3.734, "b": 4.707, "c": 11.087}, "sites": [["Y", "1a", 0, 0, 0], ["Y", "1b", 0, 0.5, 0.2838], ["Y", "1c", 0.5, 0, 0.5001], ["Y", "1d", 0.5, 0.5, 0.7876], ["Ag", "1a", 0, 0, 0.7207], ["Ag", "1b", 0, 0.5, 0.5626], ["Ag", "1c", 0.5, 0, 0.2172], ["Zn", "1d", 0.5, 0.5, 0.0649]], "relaxed_in": "r²SCAN", "before_relaxation": {"source": "a calculated one from the Alexandria database", "space_group": "Pmm2", "cell": {"a": 3.713, "b": 4.761, "c": 11.151}, "sites": [["Y", "1a", 0, 0, 0], ["Y", "1b", 0, 0.5, 0.2874], ["Y", "1c", 0.5, 0, 0.5001], ["Y", "1d", 0.5, 0.5, 0.7914], ["Ag", "1a", 0, 0, 0.7231], ["Ag", "1b", 0, 0.5, 0.5646], ["Ag", "1c", 0.5, 0, 0.2198], ["Zn", "1d", 0.5, 0.5, 0.0659]]}}, "notes_on_the_results": {"notes": ["Another structure of this formula, one from Alexandria in space group P4/mmm, lies 40 meV per atom below the crystal. That structure has a formation energy of −0.342 eV per atom and 23.5 Å³ per atom, and is listed with 8 atoms in its primitive cell. On its own mesh of k-points, that structure's gap is zero in r²SCAN.", "The magnetic order is undecided, since a rougher run with opposed spins, which are slight within the atomic spheres, ended near or below parallel spins and wasn't followed up. DFT often gives a metal weak moments that the real one lacks, so this one's may not be real."]}, "run_times": {"relaxation_and_ground_state": ["The learned potential PET-MAD, first guess at the structure, which DFT may not use (8 atoms): 11 s on 4 vCPUs (AMD EPYC).", "r²SCAN single point, 7 runs (8 atoms): from 16 s (168 k-points, light settings) to 74 s (168 k-points, spin-polarised, light settings) on 4 vCPUs (Intel Xeon), summing to 6.2 min.", "r²SCAN single point, 5 runs (spin-polarised): from 79 s (8 atoms, 480 k-points) to 1.8 min (16 atoms, 84 k-points, light settings) on 16 vCPUs (Intel Xeon), summing to 7.5 min.", "r²SCAN relaxation, 2 runs (8 atoms): 27 s (480 k-points, 4 steps) and 84 s (210 k-points, spin-polarised, 5 steps) on 16 vCPUs (Intel Xeon).", "r²SCAN single point with band energies (8 atoms, 480 k-points, bands at 222 k-points, spin-polarised): 65 s on 16 vCPUs (Intel Xeon).", "Together these used 3.2 vCPU-hours."]}}